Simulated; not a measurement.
{"formula": "SiC", "space_group": "P6_3mc", "property": "point defect", "of": {"defect": "B on C's site", "site": ["C", "2b", "1/3", "2/3", 0.2186]}, "method": {"name": "HSE06 supercell at one k-point, with the atoms relaxed from where r²SCAN left them after a search in PBEsol, and corrected for its size, with r²SCAN's changes of energy in a larger supercell of 304 atoms", "program": "VASP 6.6.1, with our DFT code for the band gap and the permittivities, and pydefect 0.10.1 for the correction", "known_error": "Only two deep acceptors' levels were checked, which were 0.06 and 0.13 eV deeper than measured; those tests had no larger supercell and no relaxation in the hybrid."}, "notes": ["Only the nearest neighbours are listed, so longer bonds may be left out. An element's sites are numbered in the order in which the structure lists them.", "The remaining notes are on the crystal's structure and ground state.", "The gap in r²SCAN is typically 20 to 30% too narrow, by our tests."], "caution": "Some of these results are doubtful; see the notes after them.", "structure": {"cell": {"a": 3.079, "c": 20.137}, "sites": [["Si", "2a", 0, 0, 0], ["Si", "2b", "1/3", "2/3", 0.1249], ["Si", "2b", "1/3", "2/3", 0.3751], ["Si", "2b", "1/3", "2/3", 0.75], ["C", "2a", 0, 0, 0.0938], ["C", "2b", "1/3", "2/3", 0.2186], ["C", "2b", "1/3", "2/3", 0.4688], ["C", "2b", "1/3", "2/3", 0.844]], "relaxed_in": "r²SCAN", "starting_structure": "a measured one from the Crystallography Open Database"}, "values": {"host_band_gap_eV": 2.66, "stable_charges": [1, 0, -1], "transition_levels": [{"charges": "+1/0", "above_valence_band_eV": 0.15, "below_conduction_band_eV": 2.51}, {"charges": "0/-1", "above_valence_band_eV": 0.74, "below_conduction_band_eV": 1.92}], "capture_of_a_carrier": {"charge_before": 0, "captures": "electron", "zero_phonon_line_eV": 1.92, "relaxation_energy_eV": 0.49, "mean_phonon_energy_meV": 91, "huang_rhys_factor": 5.3, "classical_barrier_to_nonradiative_capture_eV": 1.05, "emission_peak_if_radiative_eV": 1.43, "emission_width_at_300_K_eV": 0.51}}, "measured": ["Measured on SiC (4H, P63mc): defect level above the valence band 280 meV, or 0.28 eV (for B, acceptor, hexagonal site).", "Measured on SiC (4H, P63mc): defect level above the valence band 285 meV (for B, shallow acceptor).", "Measured on SiC (6H, P63mc): defect level above the valence band 0.73 eV (for B, acceptor, optical ionisation energy).", "Measured on SiC (4H, P63mc): defect level above the valence band 300 meV (for B, acceptor, shallowest site).", "Measured on SiC (6H, P63mc): defect level above the valence band 0.73 eV (for B, acceptor, optical ionisation).", "Measured on SiC (6H, P63mc): defect level above the valence band 0.698 eV (for B, acceptor)."], "ground_state": {"method": "r²SCAN", "program": "our DFT code", "energy_above_hull_meV_per_atom": 0, "magnetic_order": "none"}, "notes_on_the_results": {"notes": ["Charges from +1 to −1 were calculated, in a supercell of 144 atoms whose images lie 9.2 Å apart. There, at one mean-value k-point, away from Γ, VASP relaxed 27 defect structures with PBEsol, and then, with r²SCAN, the best at each charge that the defect held. A relaxation stops, often at its first step in the second functional, once it is predicted to gain under 4 meV more in the first or 8 meV in the second, and that gain is counted. One that runs out of steps may have up to 50 meV left. The size correction (after Kumagai and Oba) uses a static permittivity of 9.8 to 10.1 by axis. Each of three sites of C had its own search through the charges. The numbers here are for the site C2, on which the defect costs least in r²SCAN, to within 0.05 eV, at a charge of 0. Of the four sites that C has, only three were calculated.", "VASP then relaxed the perfect cell and four of the defect's structures in HSE06, on the same lattice. The perfect cell's atoms hardly moved. The valence-band top is the perfect cell's highest level, moved by r²SCAN's step from its k-point to the true top, and the gap of 2.7 eV is HSE06's by our DFT code.", "With r²SCAN, VASP also relaxed the states that are stable or nearly so in a larger supercell, of 304 atoms whose images lie 13.4 Å apart, and corrected them likewise. That changed their energies by +0.15 eV at +1, +0.12 eV at 0 and −0.06 eV at −1. HSE06 wasn't run in that cell, and its energies at those charges are given the same changes. A still larger cell might move a level by up to as much again, either way.", "As the Fermi level rises through the gap, the defect's charge goes from +1 to 0, then −1. (+1/0) lies 0.15 eV above the valence-band top and 2.51 eV below the conduction-band bottom. (0/−1) lies 0.74 eV above the valence-band top and 1.92 eV below the conduction-band bottom.", "Counting from the valence-band top, the study from r²SCAN's energies, in the same gap, has (+1/0) at 0.38 eV; (0/−1) at 0.90 eV.", "At a charge of −1, it has 4 Si at 1.91 Å, where C had 4 Si at 1.89 Å. At a charge of 0, with one unpaired electron and 32% of the atoms' spin on one B, it has 4 Si at 1.93 to 2.01 Å, where C had 4 Si at 1.89 Å. At a charge of +1, it has 4 Si at 1.93 to 2.19 Å, where C had 4 Si at 1.89 Å.", "The defect's own relaxation in HSE06 gained 0.10 eV at +1, 0.02 eV at 0 and 0.00 eV at −1.", "At a charge of 0 the defect can capture an electron from the conduction-band bottom, which frees 1.92 eV. The atoms then move, by 0.9 amu^½ Å in mass-weighted distance, and give 0.49 eV to phonons, so the emission peaks at 1.43 eV. Of that relaxation, 0.07 eV is the correction for the cell's size, mostly for the ions' polarisation beyond it. The motion and its forces are only those within the cell. By the forces that set off that motion, the phonons' mean energy is 91 meV, and so the Huang–Rhys factor is 5.3. That makes the band 0.50 eV wide at half its height in the cold, and 0.51 eV at 300 K. The two states' parabolas cross 1.0 eV up, which is the classical barrier to capture without light. Any error in HSE06's gap passes into these energies. Stiff modes rule the phonons' mean energy, so the Huang–Rhys factor is a lower bound. In our one test, HSE06 put the emission of C in GaN 0.6 eV too low.", "The levels on the other sites are only for information, and are from r²SCAN's energies in the first supercell, counted from HSE06's valence-band top. On C3 it costs 0.09 eV more in mid-gap, and has (+1/0) at 0.41 eV; (0/−1) at 1.11 eV. On C4 it costs 0.10 eV more in mid-gap, and has (+1/0) at 0.42 eV; (0/−1) at 1.13 eV.", "HSE06 often makes so wide a gap too narrow, by a few tenths of an eV or, in the widest, by over 2 eV, so levels may lie further from one edge or both than is given, and one just inside the true gap may be missed.", "The remaining notes are on the crystal's structure and ground state.", "One structure of this formula that might lie lower, SiC (a second form in space group R3m, with 98 atoms in its primitive cell), went uncalculated, so the energy above the hull may be too low."]}, "run_times": {"this_property": ["Our DFT code, r²SCAN single point (16 atoms, 128 k-points): 8 s on 4 vCPUs (AMD EPYC).", "Our DFT code, HSE06 single point (16 atoms, 128 k-points): 29 s on 16 vCPUs (AMD EPYC).", "Our DFT code, r²SCAN single point with band energies (16 atoms, 200 k-points, bands at 4 k-points): 8 s on 4 vCPUs (AMD EPYC).", "Our DFT code, r²SCAN DFPT Γ-point phonons, permittivity and Born charges with their ground state (16 atoms, 128 k-points, further k-points of its own for the field's response): 30 s on 16 vCPUs (AMD EPYC).", "pydefect, finite-size charge corrections, 49 runs: 2 to 8 s each on 4 vCPUs (AMD EPYC), summing to 2.7 min.", "Its runs, timed or not, include those on the perfect crystal, and the semilocal search for the defect's structures."]}}